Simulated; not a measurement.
{"material": "amorphous SiO₂/largely crystalline HfO₂ with an oxide layer of 75% B and 25% La", "family": "dipole layers between amorphous silica and largely crystalline hafnia", "design": {"dopant": "B", "codopant": "La", "share": 25}, "added_cations_1e14_per_cm2": {"B": 5.44, "La": 1.81}, "method": "Learned potentials made this structure. NEP89 quenched the two films, and PET-MAD relaxed them, and then, with every mass set to 25 u, melted the middle of the stack at 5000 K, held it at 3200 K for 4.5 ps, cooled it to 1400 K in 9 ps and then to 100 K, and relaxed it. r²SCAN at 500 eV (PAW, Γ point, dipole correction) then relaxed it for up to 12 steps, towards 0.12 eV/Å. Atoms tagged 0 stayed where the potentials put them, and those tagged 2 moved as one body. The undoped stacks' and crystalline oxides' values were calculated beforehand in the DFT code, with the same PAW files. A threshold shift is the vacuum step of a blank, which is the same stack with a layer of HfO₂, less this stack's.", "check_against_measurements": "This method missed its check: for six elements, differences between mean shifts were 0.32 V off, where 0.25 was allowed and predicting no change gives 0.44. That supports a large change's direction, and not its size. The other quantities are unchecked.", "limits": "There is no silicon channel, gate metal or fixed charge, and the layer was put at the interface by hand. The potentials have no explicit long-range electrostatics. PET-MAD's energies favour large dipoles more than r²SCAN's do, so it probably exaggerates differences between layers. The slab's free faces can set its gap. The melt's height is fixed by an assumed volume for each oxide, which the added thickness mostly repeats.", "note": "This is one small glass. Its step scatters from glass to glass by 0.6 to 1.2 V, depending on the layer, so only the mean of many is a prediction. A state's shares are as the DFT code divides it among the atoms, and another division would give other shares.", "zero_of_the_shifts": "The blank only adds HfO₂ to HfO₂, which should shift nothing, yet its vacuum step lies 0.26 ± 0.05 V from that of the stack with no layer, for an unknown cause. So the zero of these shifts is unsure by about that much, and those from the blank were mostly more negative than the measured ones.", "threshold_shift_of_all_cells_V": {"mean": -0.348, "standard_error": 0.078, "cells": 126, "mean_from_the_stack_with_no_layer": -0.085}, "r2SCAN": {"vacuum_step_hafnia_less_silica_eV": -1.709, "slab_gap_eV": 4.238, "highest_filled_state_shares": {"O": 0.94, "Si": 0.01, "Hf": 0.01, "B": 0.02, "La": 0.02}, "lowest_empty_state_shares": {"O": 0.4, "Si": 0.0, "Hf": 0.6, "B": 0.0, "La": 0.0}, "threshold_shift_V": 0.184, "largest_force_left_eV_per_angstrom": 0.455, "dopants": {"B": {"effective_coordination_number": 2.95, "oxygen_bond_angstrom": 1.372, "share_of_its_oxygens_on_Si": 0.19, "share_of_its_oxygens_on_Hf": 0.5}, "La": {"effective_coordination_number": 4.5, "oxygen_bond_angstrom": 2.397, "share_of_its_oxygens_on_Si": 0.1, "share_of_its_oxygens_on_Hf": 0.5}}, "Si_O_Si_bridges": 46, "oxygens_on_one_Si": 4, "O_O_bonds": 0}, "structure_from_the_learned_potentials": {"cell_angstrom": [10.5, 10.5, 29.0], "elements": "O Si Si O O O Si O O O O Si O Si Si O Si Si O O O Si Si O O O O O O O O O Si O O O Si Si O O O Si O O O O Si O Si O Si O O O O Si O O Si Si O O Si Si O O Si O Si O O O Hf O O Hf O O Hf O O O Hf Hf Hf O O Hf O O Hf O O Hf O O O Hf O O O O O O Hf Hf O O O O O O O O O O O Hf Hf O O O O O O Hf Hf O O Hf O O Hf Hf Hf O O O O Hf O Hf Hf Hf O B La O O O O B B O B La O B B O O O O O", "tags": "11011110011110101111101110110111100101000000001100000110011111001001000012212211222112212211122211111112211121121222122111212212221122222111122111111111111111111111", "positions_angstrom": [[1.655, 2.563, 9.514], [1.634, 8.025, 9.416], [0.545, 3.571, 8.867], [0.865, 2.979, 11.902], [10.33, 4.4, 10.012], [6.085, 3.247, 12.226], [4.958, 2.295, 11.599], [4.433, 6.752, 5.28], [5.133, 9.379, 5.776], [8.356, 8.96, 10.039], [4.841, 5.493, 9.507], [9.211, 7.691, 10.554], [8.74, 3.602, 11.958], [8.955, 9.348, 6.916], [5.154, 9.859, 12.031], [5.259, 4.156, 5.336], [9.98, 0.076, 12.605], [7.815, 8.41, 13.056], [0.908, 9.643, 12.629], [5.185, 1.901, 10.03], [8.278, 5.001, 14.524], [8.358, 6.497, 8.17], [2.289, 9.796, 11.741], [2.811, 9.352, 15.126], [3.515, 3.062, 11.568], [4.256, 7.725, 7.717], [8.722, 6.428, 9.717], [0.178, 5.478, 12.306], [6.817, 6.023, 8.094], [5.123, 0.928, 12.478], [8.791, 7.558, 12.07], [6.332, 8.966, 12.676], [5.88, 0.559, 9.451], [9.848, 2.943, 7.893], [9.446, 10.3, 8.13], [3.671, 9.312, 12.46], [4.066, 5.213, 5.714], [2.107, 2.399, 11.074], [5.896, 3.523, 7.746], [5.955, 1.586, 5.821], [10.474, 4.151, 5.603], [6.244, 3.152, 6.2], [1.408, 8.662, 7.954], [2.59, 8.597, 5.713], [10.284, 9.016, 5.991], [8.441, 7.936, 7.49], [7.247, 4.22, 11.681], [9.718, 0.421, 10.978], [6.064, 0.06, 6.434], [7.864, 3.404, 6.014], [1.165, 8.214, 6.42], [2.559, 4.74, 5.266], [1.379, 4.453, 7.77], [7.483, 0.84, 9.546], [2.357, 0.872, 11.465], [1.242, 4.994, 6.218], [0.971, 6.608, 6.249], [2.5, 6.659, 9.307], [10.241, 4.104, 11.597], [8.826, 10.453, 9.66], [5.4, 9.839, 10.417], [7.039, 4.269, 10.068], [9.262, 3.897, 6.678], [3.867, 6.323, 8.507], [2.384, 9.116, 10.299], [5.434, 0.229, 7.934], [4.122, 8.143, 6.119], [0.271, 7.808, 10.233], [6.134, 4.733, 8.808], [9.126, 5.378, 7.32], [7.634, 10.082, 6.277], [3.843, 5.244, 7.313], [5.617, 10.151, 19.608], [5.588, 7.633, 21.917], [5.587, 10.356, 21.724], [0.449, 2.158, 18.285], [9.088, 7.632, 21.916], [7.34, 5.146, 23.678], [9.49, 3.59, 15.297], [8.733, 8.872, 17.69], [9.09, 10.356, 21.724], [0.337, 2.705, 23.728], [9.088, 3.853, 23.305], [9.176, 5.058, 19.698], [7.26, 2.252, 18.088], [3.837, 5.147, 23.678], [9.086, 2.382, 21.916], [4.067, 7.342, 18.328], [3.837, 7.955, 23.73], [7.338, 2.705, 23.734], [9.142, 10.152, 19.573], [3.947, 1.003, 19.986], [0.194, 2.242, 16.315], [9.089, 9.102, 23.307], [0.339, 7.954, 23.73], [0.339, 10.397, 23.681], [5.694, 8.682, 18.198], [2.055, 4.992, 19.494], [0.586, 4.185, 14.226], [1.993, 0.807, 18.084], [7.949, 2.846, 16.396], [7.569, 3.768, 19.424], [5.723, 6.144, 18.165], [0.337, 5.147, 23.678], [2.089, 3.852, 23.305], [3.735, 2.303, 18.38], [5.468, 3.32, 18.098], [5.028, 9.912, 15.88], [7.338, 10.395, 23.681], [7.367, 6.264, 20.136], [2.347, 6.298, 17.946], [9.09, 5.106, 21.721], [3.881, 6.249, 20.074], [2.089, 10.355, 21.724], [5.589, 5.107, 21.722], [5.589, 2.382, 21.918], [0.358, 1.02, 20.119], [5.589, 3.853, 23.305], [7.338, 6.518, 22.205], [9.79, 7.26, 16.263], [0.137, 3.736, 19.494], [0.359, 6.18, 20.091], [2.089, 2.381, 21.916], [3.785, 3.791, 19.862], [3.838, 2.706, 23.731], [3.838, 1.266, 22.206], [5.611, 4.737, 19.605], [7.339, 7.954, 23.732], [2.087, 5.106, 21.722], [2.088, 9.102, 23.306], [9.091, 1.194, 18.273], [2.125, 3.44, 18.051], [0.337, 6.517, 22.204], [5.589, 9.103, 23.307], [0.337, 1.266, 22.205], [2.088, 7.633, 21.914], [3.838, 10.396, 23.682], [7.448, 9.0, 19.955], [4.012, 7.773, 16.301], [1.924, 10.067, 19.677], [3.895, 1.492, 16.383], [7.337, 1.267, 22.207], [3.838, 6.518, 22.204], [7.284, 7.572, 18.558], [8.74, 9.731, 13.275], [9.502, 6.075, 16.905], [1.432, 0.718, 15.19], [1.804, 6.212, 13.839], [10.251, 1.248, 13.657], [0.301, 9.039, 19.425], [7.107, 5.598, 12.533], [0.896, 5.287, 13.486], [7.673, 5.925, 13.767], [8.649, 6.111, 17.967], [3.978, 9.024, 15.719], [1.707, 7.252, 15.706], [7.135, 1.019, 19.968], [9.709, 8.618, 16.745], [4.859, 0.575, 16.572], [5.667, 0.777, 17.751], [0.167, 9.393, 16.24], [3.585, 8.979, 19.419], [10.16, 4.945, 16.653], [7.59, 7.265, 14.196]]}, "structure_after_r2SCAN": {"cell_angstrom": [10.5, 10.5, 29.0], "elements": "O Si Si O O O Si O O O O Si O Si Si O Si Si O O O Si Si O O O O O O O O O Si O O O Si Si O O O Si O O O O Si O Si O Si O O O O Si O O Si Si O O Si Si O O Si O Si O O O Hf O O Hf O O Hf O O O Hf Hf Hf O O Hf O O Hf O O Hf O O O Hf O O O O O O Hf Hf O O O O O O O O O O O Hf Hf O O O O O O Hf Hf O O Hf O O Hf Hf Hf O O O O Hf O Hf Hf Hf O B La O O O O B B O B La O B B O O O O O", "tags": "11011110011110101111101110110111100101000000001100000110011111001001000012212211222112212211122211111112211121121222122111212212221122222111122111111111111111111111", "positions_angstrom": [[1.599, 2.544, 9.584], [1.653, 8.041, 9.417], [0.545, 3.571, 8.867], [0.931, 3.099, 12.05], [10.453, 4.453, 10.076], [6.116, 3.252, 12.194], [4.97, 2.307, 11.587], [4.433, 6.752, 5.28], [5.133, 9.379, 5.776], [8.329, 8.942, 10.016], [4.844, 5.491, 9.508], [9.217, 7.693, 10.528], [8.766, 3.753, 11.95], [8.955, 9.348, 6.916], [5.132, 9.878, 12.022], [5.259, 4.156, 5.336], [10.03, -0.009, 12.582], [7.818, 8.436, 13.011], [0.868, 9.488, 12.54], [5.18, 1.912, 10.021], [7.594, 4.942, 14.483], [8.358, 6.497, 8.17], [2.272, 9.786, 11.761], [2.122, 10.52, 15.284], [3.517, 3.044, 11.59], [4.256, 7.725, 7.717], [8.73, 6.416, 9.715], [0.193, 5.533, 12.514], [6.817, 6.023, 8.094], [5.109, 0.944, 12.471], [8.809, 7.576, 12.052], [6.358, 9.034, 12.637], [5.867, 0.562, 9.449], [9.848, 2.943, 7.893], [9.446, 10.3, 8.13], [3.664, 9.321, 12.491], [4.066, 5.213, 5.714], [2.08, 2.41, 11.142], [5.896, 3.523, 7.746], [5.955, 1.586, 5.821], [10.474, 4.151, 5.603], [6.244, 3.152, 6.2], [1.408, 8.662, 7.954], [2.59, 8.597, 5.713], [10.284, 9.016, 5.991], [8.441, 7.936, 7.49], [7.249, 4.25, 11.624], [9.708, 0.373, 10.973], [6.064, 0.06, 6.434], [7.864, 3.404, 6.014], [1.165, 8.214, 6.42], [2.559, 4.74, 5.266], [1.379, 4.453, 7.77], [7.472, 0.825, 9.555], [2.262, 0.872, 11.527], [1.242, 4.994, 6.218], [0.971, 6.608, 6.249], [2.506, 6.664, 9.313], [10.3, 4.209, 11.677], [8.815, 10.435, 9.655], [5.357, 9.852, 10.41], [7.068, 4.225, 10.016], [9.262, 3.897, 6.678], [3.867, 6.323, 8.507], [2.412, 9.128, 10.304], [5.434, 0.229, 7.934], [4.122, 8.143, 6.119], [0.272, 7.81, 10.201], [6.134, 4.733, 8.808], [9.126, 5.378, 7.32], [7.634, 10.082, 6.277], [3.843, 5.244, 7.313], [4.863, 11.315, 20.089], [4.848, 8.809, 22.411], [4.846, 11.532, 22.218], [-0.298, 3.248, 18.749], [8.347, 8.808, 22.41], [6.599, 6.323, 24.172], [8.888, 4.71, 15.932], [8.049, 10.119, 18.202], [8.35, 11.532, 22.218], [-0.404, 3.882, 24.222], [8.347, 5.03, 23.799], [8.41, 6.258, 20.168], [6.532, 3.486, 18.757], [3.096, 6.323, 24.173], [8.345, 3.558, 22.41], [3.308, 8.539, 18.76], [3.096, 9.131, 24.225], [6.597, 3.881, 24.228], [8.412, 11.304, 20.086], [3.228, 2.195, 20.506], [-0.621, 3.188, 16.792], [8.348, 10.279, 23.801], [-0.402, 9.131, 24.224], [-0.402, 11.574, 24.175], [4.965, 9.859, 18.65], [1.287, 6.193, 19.919], [0.066, 4.513, 14.666], [1.33, 2.002, 18.636], [7.48, 4.418, 17.327], [6.76, 4.973, 20.103], [4.976, 7.344, 18.622], [-0.404, 6.324, 24.173], [1.348, 5.029, 23.799], [2.975, 3.491, 18.887], [4.738, 4.511, 18.638], [4.201, 11.129, 16.382], [6.597, 11.572, 24.175], [6.644, 7.497, 20.59], [1.593, 7.471, 18.373], [8.349, 6.283, 22.215], [3.13, 7.452, 20.531], [1.348, 11.532, 22.218], [4.848, 6.283, 22.217], [4.848, 3.558, 22.412], [-0.373, 2.204, 20.609], [4.848, 5.03, 23.8], [6.597, 7.694, 22.699], [9.099, 8.645, 16.684], [-0.712, 4.93, 19.788], [-0.389, 7.332, 20.588], [1.348, 3.557, 22.41], [3.001, 4.997, 20.332], [3.097, 3.882, 24.226], [3.097, 2.443, 22.701], [4.824, 5.961, 20.096], [6.598, 9.131, 24.227], [1.346, 6.283, 22.216], [1.347, 10.279, 23.8], [8.315, 2.344, 18.818], [1.347, 4.603, 18.519], [-0.404, 7.693, 22.698], [4.848, 10.279, 23.801], [-0.404, 2.443, 22.7], [1.347, 8.809, 22.408], [3.097, 11.573, 24.176], [6.692, 10.18, 20.419], [3.1, 9.04, 16.759], [1.207, 11.239, 20.186], [3.185, 2.749, 16.872], [6.596, 2.443, 22.701], [3.097, 7.694, 22.699], [6.57, 8.772, 19.001], [8.789, 9.696, 13.333], [8.851, 7.429, 17.272], [0.796, 2.009, 15.358], [0.994, 6.706, 14.408], [10.313, 1.207, 13.555], [-0.417, 10.21, 19.975], [6.987, 5.703, 12.328], [0.449, 5.589, 13.876], [7.34, 5.96, 13.641], [8.038, 7.326, 18.365], [3.158, 10.26, 16.099], [0.949, 8.308, 15.865], [6.383, 2.206, 20.506], [9.065, 9.971, 17.254], [4.104, 1.792, 17.084], [4.93, 1.97, 18.257], [-0.48, 10.762, 16.81], [2.877, 10.161, 19.913], [9.539, 6.399, 16.75], [7.488, 7.272, 14.109]]}, "run_times": ["melt and quench of 2 cells with the learned potential PET-MAD, 64 runs (164 atoms): 2,804 to 8,060 s each on 4 vCPUs (AMD EPYC, Intel Xeon).", "r²SCAN relaxation, 128 runs (164 atoms): 140 to 1,223 s each on 16 vCPUs (AMD EPYC, Intel Xeon).", "HSE06 single point, 4 runs (164 atoms): 433 to 554 s each on 16 vCPUs (AMD EPYC)."]}